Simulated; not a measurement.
{"formula": "V6C5", "space_group": "P3_112", "property": "dilute substitutional solute", "of": {"solute": "Zn"}, "method": {"name": "r²SCAN supercell, relaxed in a fixed cell and corrected for its strain", "program": "dft", "known_error": "In pure non-magnetic metals, plain r²SCAN missed 22 measured heats of solution by 0.13 eV on average and up to 0.5, 32 changes of volume by 0.6 Å³ and up to 3.8, with transition metals' the worst, and 18 bindings with a vacancy by 0.07 eV and up to 0.2, and all three heats at saturation were 0.3 to 0.7 eV too high; no compound was checked."}, "notes": ["An element's sites are numbered in the order in which the structure lists them."], "caution": "The crystal's structure or ground state is in some doubt; see the notes after the results.", "values": {"replaces": "V", "site": ["V", "6c", 0.4719, 0.2223, 0.2518], "heat_of_solution_from_its_element_eV": 2.45, "chemical_potential_of_the_replaced_atom_for_that_heat_from_its_element_eV": -1.21, "heat_of_solution_at_saturation_eV": 2.45, "change_of_volume_Å3_per_solute_atom": 1.8}, "structure": {"cell": {"a": 5.083, "c": 14.3}, "sites": [["V", "6c", 0.1357, 0.2475, 0.4094], ["V", "6c", 0.1109, 0.5844, 0.2509], ["V", "6c", 0.4719, 0.2223, 0.2518], ["C", "3a", 0.1078, 0.8922, "1/3"], ["C", "3a", 0.4439, 0.5561, "1/3"], ["C", "3a", 0.7798, 0.2202, "1/3"], ["C", "3b", 0.4461, 0.5539, "5/6"], ["C", "3b", 0.7798, 0.2202, "5/6"]], "relaxed_in": "r²SCAN", "starting_structure": "a measured one from the Crystallography Open Database"}, "ground_state": {"method": "r²SCAN", "program": "dft", "energy_above_hull_meV_per_atom": 0, "magnetic_order": "none"}, "notes_on_the_results": {"notes": ["One atom of Zn took the place of one of V or C in a supercell of 99 atoms that repeats every 8.8 Å, and the atoms were relaxed in the fixed cell. Each of eight unlike sites was calculated.", "Its heat of solution on V3 is 2.45 eV, counted from hcp Zn (space group P6_3/mmc). That is for the growth of the host that favours the solute most, with a chemical potential, counted from the element at 0 K, of −1.21 eV for V, in equilibrium with elemental C. The heat would be 2.47 eV on V2, 2.69 eV on V1, 3.48 eV on C2, 3.55 eV on C3, 3.59 eV on C1, 3.77 eV on C5 and 3.84 eV on C4, in the growth that favours each. So those differences needn't be site preferences. The Zn prefers the site of V3 to that of C2 by 2.09 eV where the host is grown poorest in V, and the site of V3 to that of C2 by 0.14 eV where it is poorest in C. None of the compounds of Zn that were calculated would form first in that growth, so the heat at saturation is the same. The higher the heat at saturation, the less dissolves.", "With the Zn on V3, relaxing moves the nearest atoms: 5 C by 0.05 Å outwards on average. The Zn ends 0.49 Å off the site, and as nearest neighbours has 5 C at 2.14 to 2.46 Å. By the cell's stress and the host's bulk modulus, each atom of Zn would swell the crystal by 1.8 Å³, or 18% of a mean atom's volume. This state has no moments, and no run started with one on the solute.", "On V2 the Zn would change the volume by +1.9 Å³, and has 5 C at 2.14 to 2.45 Å. On V1 it would change the volume by +0.9 Å³, and has 5 C at 2.12 to 2.35 Å. On C2 it would change the volume by +8.2 Å³, and has 6 V at 2.23 to 2.31 Å. On C3 it would change the volume by +8.6 Å³, and has 6 V at 2.25 to 2.31 Å.", "No site between the atoms was calculated. Each cell was relaxed again after the Zn had been pushed 0.3 Å off its place, so that no symmetry could hold it. That gained no more than 0.02 eV. A lower form may still have been missed. Zero-point motion and the entropy of vibrations are left out.", "The remaining notes are on the crystal's structure and ground state.", "Learned potentials relaxed some other structures of this formula and put them higher, and DFT didn't calculate them, so one may still be lower."]}, "run_times": {"this_property": ["Choice of a supercell: 1 s on 16 vCPUs (Intel Xeon).", "r²SCAN single point (33 atoms, 588 k-points): 97 s on 4 vCPUs (AMD EPYC 9R45).", "r²SCAN single point, 2 runs (33 atoms, 588 k-points): 50 to 51 s each on 16 vCPUs (AMD EPYC).", "r²SCAN relaxation in a fixed cell, 24 runs (99 atoms, 18 k-points): from 64 s (4 steps) to 2.8 min (5 steps) on 16 vCPUs, summing to 38 min.", "r²SCAN single point, 16 runs (99 atoms): from 95 s (18 k-points, spin-polarised) to 8.8 min (196 k-points) on 16 vCPUs, summing to 61 min.", "Together these used 27 vCPU-hours.", "Its runs, timed or not, include those on the perfect crystal, but not any shared ones behind its elements' energies and its competing phases."]}}